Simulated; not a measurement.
{"formula": "SrMn(BO3)2", "space_group": "R-3", "property": "electronic permittivity and Born charges", "method": {"name": "HSE06 perturbation theory, with the ions held, on the structure from r²SCAN+U (U = 1.7 eV on Mn), in its magnetic order", "program": "dft", "known_error": "In our tests of HSE06 on 15 magnetic insulators, beside four in which it gave no value or didn't finish, the electronic permittivity was typically 6% from the measured one, and no crystal's mean error was much over 10%, except in two compounds of Eu, whose values were 20 and 51% too high."}, "notes": ["The indices and the reflectance, at normal incidence, hold well below the gap and above the vibrations, and the polarisability is by Clausius and Mossotti's relation. A single permittivity is a mean over directions, and the single index and the reflectance follow from the mean electronic permittivity. The principal indices are listed lowest first, and the birefringence is their spread.", "Tensors have x along a and y in the plane of a and b, and a Born tensor is that of the atom at its site's listed position, with a row for each direction of the field.", "The structure's stability wasn't tested in HSE06.", "The remaining notes are on the crystal's structure and ground state.", "In our tests on oxides, the gap in r²SCAN with a U missed measured ones by 0.5 eV on average, and was about as often too wide as too narrow.", "r²SCAN+U can choose the wrong magnetic order, or give one to a crystal that really has none."], "caution": "The crystal's structure or ground state is in some doubt; see the notes after the results.", "structure": {"cell": {"a": 4.793, "c": 16.392}, "sites": [["Sr", "3a", 0, 0, 0], ["Mn", "3b", 0, 0, 0.5], ["B", "6c", 0, 0, 0.229], ["O", "18f", 0.0221, 0.4146, 0.901]], "relaxed_in": "r²SCAN+U (U = 1.7 eV on Mn)", "starting_structure": "a calculated one from the Open Quantum Materials Database"}, "values": {"electronic_permittivity": 3.92, "refractive_index": 1.98, "principal_refractive_indices": [1.767, 2.078, 2.078], "birefringence": 0.311, "reflectance_below_the_gap": 0.108, "electronic_polarisability_Å3_per_formula_unit": 12.8, "electronic_permittivity_tensor": [[4.32, 0, 0], [0, 4.32, 0], [0, 0, 3.12]], "born_charges_e": [{"site": "Sr", "mean": 2.72, "tensor": [[2.41, -0.1, 0], [0.1, 2.41, 0], [0, 0, 3.34]]}, {"site": "Mn", "mean": 4.2, "tensor": [[4.81, -0.36, 0], [0.36, 4.81, 0], [0, 0, 2.99]]}, {"site": "B", "mean": 2.6, "tensor": [[3.62, 0.9, 0], [-0.9, 3.62, 0], [0, 0, 0.55]]}, {"site": "O", "mean": -2.02, "tensor": [[-2.74, -1.11, -0.74], [-0.66, -2.08, -0.06], [-0.46, 0.03, -1.24]]}]}, "ground_state": {"method": "r²SCAN+U", "program": "dft", "energy_above_hull_meV_per_atom": 18, "magnetic_order": "antiferromagnetic", "kind_of_order_is_decided_in_this_method": false}, "notes_on_the_results": {"notes": ["The remaining notes are on the crystal's structure and ground state.", "The magnetic order is undecided, since the lowest states are too close to rank with confidence.", "The gap depends on the order: in r²SCAN+U and on the same k-points, another state, with a net moment of 3.0 μB per formula unit, has a gap that is 0.13 eV narrower."]}, "run_times": {"this_property": ["HSE06 single point (20 atoms, 25 k-points, spin-polarised): 25 s on 16 vCPUs (Intel Xeon).", "HSE06 DFPT permittivity and Born charges with their ground state (20 atoms, 25 k-points, further k-points of its own for the field's response, spin-polarised): 1.7 min on 32 vCPUs (AMD EPYC).", "Together these used 62 vCPU-minutes."]}}